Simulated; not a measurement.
{"formula": "AgGa(SO4)2", "space_group": "C2/m", "property": "Seebeck coefficient against doping and temperature", "of": {"carriers": "holes"}, "method": {"name": "Boltzmann equation at a constant relaxation time, on r²SCAN's bands with spin–orbit coupling", "program": "The DFT code and BoltzTraP2 26.3.1", "known_error": "In our only tests with gaps over 1 eV in r²SCAN, on three oxides and TiCoSb, whose gaps reach 2.2 eV, it fell short of all 14 measured coefficients, typically by a third."}, "notes": ["BoltzTraP2 interpolated the bands from 191 k-points that symmetry leaves distinct, and misses further points near the edges by about 1 meV.", "Each mass is that of one parabolic band with as many holes and the same conductivity or Seebeck coefficient.", "The values without an axis are for grains of all orientations side by side. In so low a symmetry the axes are the conductivity's principal ones, which are found anew at each doping and temperature.", "While one sign of carrier conducts, the coefficient depends on how the relaxation time changes with energy, and not on its length. The second set of values has scattering in proportion to the density of states, which in doped crystals missed measurements by more, nearly always falling short, and sometimes had the wrong sign.", "Doping only moves the Fermi level in the static crystal's bands, which is crude at 10²¹ per cm³. Phonon drag and polarons are left out, and whether the crystal can be so doped or so heated isn't calculated.", "The remaining notes are on the crystal's structure and ground state.", "r²SCAN puts Cu's and Ag's filled d levels too high, so such a compound's gap is typically 0.8 to 1.5 eV too narrow, and can close."], "caution": "Some of these results are doubtful; see the notes after them.", "values": {"net_doping_per_cm3": [1e+18, 1e+19, 1e+20, 1e+21], "seebeck_coefficient_microvolt_per_K": {"300 K": [775, 577, 379, 181], "600 K": [810, 612, 413, 211], "900 K": [828, 630, 431, 230]}, "seebeck_coefficient_with_scattering_by_density_of_states_microvolt_per_K": {"300 K": [741, 543, 346, 160], "600 K": [806, 608, 409, 212], "900 K": [833, 635, 436, 237]}, "seebeck_coefficient_by_axis_microvolt_per_K": {"best conducting": {"300 K": [762, 563, 365, 167], "600 K": [798, 599, 400, 198], "900 K": [836, 638, 439, 237]}, "second": {"300 K": [792, 593, 395, 196], "600 K": [821, 623, 424, 222], "900 K": [814, 616, 417, 215]}, "third": {"300 K": [784, 585, 387, 186], "600 K": [821, 622, 424, 223], "900 K": [853, 654, 456, 258]}}, "conductivity_over_relaxation_time_1e18_per_ohm_m_s": {"300 K": [0.0039, 0.039, 0.39, 3.6], "600 K": [0.0025, 0.025, 0.25, 2.3], "900 K": [0.0018, 0.018, 0.18, 1.7]}, "conductivity_over_relaxation_time_by_axis_1e18_per_ohm_m_s": {"best conducting": {"300 K": [0.0061, 0.061, 0.6, 5.3], "600 K": [0.0036, 0.036, 0.35, 3.2], "900 K": [0.0025, 0.025, 0.24, 2.3]}, "second": {"300 K": [0.0044, 0.044, 0.44, 4.2], "600 K": [0.0032, 0.032, 0.32, 3.0], "900 K": [0.0024, 0.024, 0.24, 2.2]}, "third": {"300 K": [0.0012, 0.012, 0.12, 1.1], "600 K": [0.00083, 0.0083, 0.083, 0.77], "900 K": [0.00066, 0.0066, 0.065, 0.62]}}, "fermi_level_below_the_valence_band_top_eV": {"300 K": [-0.18, -0.12, -0.06, 0.01], "600 K": [-0.41, -0.29, -0.17, -0.05], "900 K": [-0.65, -0.47, -0.29, -0.11]}, "conductivity_mass_in_electron_masses": {"300 K": [7.2, 7.2, 7.3, 7.9], "600 K": [11, 11, 11, 12], "900 K": [15, 15, 15, 16]}, "seebeck_mass_in_electron_masses": {"300 K": [8.9, 8.9, 8.8, 8.1], "600 K": [5.8, 5.8, 5.8, 5.3], "900 K": [4.5, 4.5, 4.4, 4.1]}, "highest_power_factor_over_relaxation_time_1e10_W_per_m_K2_s": {"300 K": 12, "600 K": 10, "900 K": 9.1}, "doping_at_that_power_factor_per_cm3": {"300 K": 9e+20, "600 K": 1e+21, "900 K": 1e+21}, "seebeck_coefficient_at_that_power_factor_microvolt_per_K": {"300 K": 191, "600 K": 211, "900 K": 230}, "gap_of_these_bands_eV": 3.45}, "structure": {"cell": {"a": 7.945, "b": 5.131, "c": 7.265, "beta": 91.77}, "sites": [["Ag", "2a", 0, 0, 0], ["Ga", "2c", 0, 0, 0.5], ["S", "4i", 0.3608, 0, 0.7129], ["O", "4i", 0.2386, 0, 0.5553], ["O", "4i", 0.2874, 0, 0.8919], ["O", "8j", 0.0291, 0.2645, 0.3056]], "relaxed_in": "r²SCAN", "starting_structure": "a calculated one from the Materials Project"}, "ground_state": {"method": "r²SCAN", "program": "dft", "energy_above_hull_meV_per_atom": 0, "magnetic_order": "none"}, "notes_on_the_results": {"notes": ["The holes are so heavy that they may hop rather than move in bands, which the calculation assumes.", "The bands have a gap of 3.45 eV, against a gap of 3.51 eV without spin–orbit coupling.", "Within 0.3 eV of their top, the valence bands have maxima at a point near k = (0.01, 0.65, −0.5) (2 valleys), at Γ (one valley, 0.15 eV lower) and at the zone-boundary point k = (1, 0, 0) (one valley, 0.24 eV lower). Here k is in the reciprocal axes of the conventional cell. Valleys with a barrier of under 15 meV between them count as one.", "The highest power factor is sought among the dopings of 10¹⁷ to 10²¹ per cm³ that give the coefficient the carriers' own sign, and leave the Fermi level within 0.5 eV of the gap. At 600 and 900 K it is still rising at one of those limits."]}, "run_times": {"this_property": ["r²SCAN+SOC single point with band energies, 3 runs (12 atoms, 60 k-points): from 7 s (bands at 42 k-points) to 20 s (bands at 107 k-points) on 16 vCPUs (AMD EPYC), summing to 42 s.", "BoltzTraP2, band interpolation and Boltzmann transport (12 atoms, 6 bands, 191 irreducible k-points): 6 s on 4 vCPUs (Intel Xeon).", "BoltzTraP2, band interpolation and search for valleys (12 atoms, 6 bands, 191 irreducible k-points): 3 s on 4 vCPUs (Intel Xeon).", "Together these used 12 vCPU-minutes."]}}